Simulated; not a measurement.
{"material": "amorphous SiO₂/largely crystalline HfO₂ with an oxide layer of 50% Nd and 50% P", "family": "dipole layers between amorphous silica and largely crystalline hafnia", "design": {"dopant": "Nd", "codopant": "P", "share": 50}, "added_cations_1e14_per_cm2": {"Nd": 3.63, "P": 3.63}, "method": "Learned potentials made this structure. NEP89 quenched the two films, and PET-MAD relaxed them, and then, with every mass set to 25 u, melted the middle of the stack at 5000 K, held it at 3200 K for 4.5 ps, cooled it to 1400 K in 9 ps and then to 100 K, and relaxed it. r²SCAN in our DFT code at 500 eV (PAW, Γ point, dipole correction) then relaxed it for up to 12 steps, towards 0.12 eV/Å. Atoms tagged 0 stayed where the potentials put them, and those tagged 2 moved as one body. The undoped stacks' and crystalline oxides' values were calculated beforehand in our DFT code, with the same PAW files. A threshold shift is the vacuum step of a blank, which is the same stack with a layer of HfO₂, less this stack's. The learned potential is poor for open 4f shells, so it melted La in place of Nd, and only the DFT relaxation tells the two apart. There Nd is trivalent, with its 4f electrons held in the core, so their levels are left out of the gap. In trials with P alone, no chain of bonds joined the silica to the hafnia in 3 of 16 cells. The shift of such a cell is that of two separate faces with the oxide between them, and not of a bonded gate stack.", "check_against_measurements": "This method missed its check: for six elements, differences between mean shifts were 0.32 V off, where 0.25 was allowed and predicting no change gives 0.44. That supports a large change's direction, and not its size. The other quantities are unchecked. No measured shift was compared for Nd. No measured shift was compared for P.", "limits": "There is no silicon channel, gate metal or fixed charge, and the layer was put at the interface by hand. The potentials have no explicit long-range electrostatics. PET-MAD's energies favour large dipoles more than r²SCAN's do, so it probably exaggerates differences between layers. The slab's free faces can set its gap. The melt's height is fixed by an assumed volume for each oxide, which the added thickness mostly repeats.", "note": "This is one small glass. Its step scatters from glass to glass by 0.6 to 1.2 V, depending on the layer, so only the mean of many is a prediction. A state's shares are as our DFT code divides it among the atoms, and another division would give other shares.", "caution": "Some of these results are doubtful; see the notes after them.", "zero_of_the_shifts": "The blank only adds HfO₂ to HfO₂, which should shift nothing, yet its vacuum step lies 0.26 ± 0.05 V from that of the stack with no layer, for an unknown cause. So the zero of these shifts is unsure by about that much, and those from the blank were mostly more negative than the measured ones.", "threshold_shift_of_all_cells_V": {"mean": -0.519, "standard_error": 0.081, "cells": 128, "mean_from_the_stack_with_no_layer": -0.254}, "r2SCAN": {"vacuum_step_hafnia_less_silica_eV": -1.564, "slab_gap_eV": 4.176, "highest_filled_state_shares": {"O": 0.95, "Si": 0.0, "Hf": 0.05, "Nd": 0.0, "P": 0.0}, "lowest_empty_state_shares": {"O": 0.4, "Si": 0.0, "Hf": 0.58, "Nd": 0.01, "P": 0.0}, "threshold_shift_V": -0.435, "largest_force_left_eV_per_angstrom": 0.111, "dopants": {"Nd": {"effective_coordination_number": 4.53, "oxygen_bond_angstrom": 2.35, "share_of_its_oxygens_on_Si": 0.47, "share_of_its_oxygens_on_Hf": 0.47}, "P": {"effective_coordination_number": 3.95, "oxygen_bond_angstrom": 1.536, "share_of_its_oxygens_on_Si": 0.12, "share_of_its_oxygens_on_Hf": 0.69}}, "Si_O_Si_bridges": 42, "oxygens_on_one_Si": 12, "O_O_bonds": 0}, "HSE06_on_that_structure": {"vacuum_step_hafnia_less_silica_eV": -1.66, "slab_gap_eV": 5.295}, "structure_from_the_learned_potentials": {"cell_angstrom": [10.5, 10.5, 30.0], "elements": "O O O O Si O O Si O O O Si O O Si O O Si O O O O O O O O O O Si O Si O Si O O Si O Si O O O O Si O Si O O Si O O Si Si Si O O Si O O O O O Si Si O Si Si O Si Si Si O O O O O O O O O O O Hf Hf O Hf Hf O O O O O O O O O O O O O Hf O Hf O Hf O O O Hf O O O O Hf O O O O O Hf O Hf O Hf Hf Hf Hf Hf Hf Hf Hf O O O Hf Hf O O Hf O O O Hf O Hf O Nd O O O P Nd O O O O P O O O O P P O O Nd O Nd O", "tags": "101111010100111100110011010010011000100010010101010101110000000101001001112111112221212111222121222222121211122211112212112111112122122222221112111111111111111111111111", "positions_angstrom": [[0.94, 1.738, 10.14], [8.316, 8.392, 5.507], [5.422, 6.657, 16.816], [1.909, 9.601, 13.914], [10.29, 2.61, 10.977], [9.121, 1.612, 11.541], [6.318, 6.711, 5.328], [5.323, 2.098, 11.478], [1.421, 1.264, 5.582], [6.04, 8.99, 10.29], [6.534, 1.057, 6.007], [5.37, 5.598, 6.02], [3.682, 9.911, 10.128], [4.261, 5.545, 9.877], [7.424, 8.996, 11.158], [0.54, 3.152, 12.323], [9.181, 1.003, 5.648], [1.27, 0.757, 8.879], [7.755, 7.66, 11.975], [7.518, 10.184, 12.235], [0.269, 9.429, 5.783], [5.67, 9.144, 5.815], [1.098, 7.668, 16.468], [3.067, 7.564, 8.942], [2.613, 5.385, 7.623], [8.838, 5.389, 12.667], [7.86, 4.992, 8.184], [8.038, 2.604, 7.365], [5.22, 5.034, 11.084], [3.978, 0.631, 5.783], [2.709, 4.539, 6.239], [9.106, 6.166, 10.14], [2.553, 8.776, 9.901], [3.137, 3.019, 6.536], [5.168, 0.045, 8.08], [8.206, 8.943, 8.407], [1.307, 9.695, 9.4], [0.126, 0.5, 6.166], [1.202, 4.577, 5.647], [2.591, 0.856, 7.952], [3.922, 1.782, 12.18], [9.595, 8.329, 7.829], [6.825, 8.054, 6.09], [6.726, 5.572, 10.921], [2.78, 1.459, 6.451], [5.745, 1.034, 10.348], [8.992, 4.563, 5.845], [8.126, 6.159, 11.459], [10.44, 6.802, 5.854], [6.669, 5.231, 18.502], [10.389, 5.257, 6.327], [2.582, 8.406, 12.994], [3.793, 6.082, 8.464], [2.35, 6.986, 13.658], [9.595, 3.643, 9.949], [0.356, 7.321, 17.848], [3.939, 5.173, 5.351], [8.042, 10.459, 7.842], [7.034, 8.044, 7.718], [0.086, 0.824, 7.778], [4.993, 6.322, 7.421], [9.786, 8.22, 6.213], [7.77, 4.099, 6.835], [8.51, 9.097, 9.972], [9.235, 4.966, 9.054], [5.169, 10.22, 9.657], [6.305, 4.276, 6.176], [5.329, 0.082, 6.457], [7.912, 1.211, 12.536], [7.97, 1.132, 6.73], [10.423, 5.112, 7.962], [2.191, 8.345, 11.439], [0.969, 2.716, 15.322], [1.288, 3.802, 19.916], [5.7, 7.055, 24.618], [4.775, 2.007, 18.748], [3.01, 8.824, 17.876], [9.557, 3.286, 21.07], [2.371, 1.421, 19.77], [4.356, 6.907, 21.004], [8.463, 1.804, 22.855], [1.743, 8.801, 24.244], [4.329, 0.052, 23.144], [5.091, 4.197, 16.704], [9.577, 3.554, 23.144], [6.059, 8.759, 17.041], [5.741, 5.299, 22.662], [2.561, 3.31, 17.354], [4.702, 0.072, 20.859], [10.033, 1.394, 18.769], [8.142, 7.05, 24.67], [2.89, 0.052, 24.668], [3.214, 5.302, 22.856], [4.276, 8.857, 13.109], [0.45, 7.054, 24.616], [5.354, 0.057, 17.328], [5.7, 3.551, 24.619], [0.492, 8.8, 22.659], [2.891, 3.551, 24.672], [1.742, 5.301, 24.244], [8.142, 0.051, 24.668], [6.995, 8.801, 24.245], [7.016, 7.039, 20.611], [1.743, 1.8, 24.244], [9.85, 7.228, 21.035], [0.491, 5.302, 22.658], [7.211, 0.208, 20.314], [0.478, 8.788, 20.566], [1.408, 6.831, 19.096], [3.214, 1.803, 22.855], [8.465, 8.801, 22.855], [8.462, 5.303, 22.854], [3.304, 7.458, 19.366], [6.346, 2.152, 15.429], [10.123, 0.005, 21.018], [4.344, 3.608, 20.942], [8.141, 3.553, 24.671], [5.741, 1.794, 22.662], [4.657, 1.79, 16.521], [0.49, 1.793, 22.66], [9.403, 10.494, 17.568], [2.945, 0.67, 17.005], [6.993, 1.8, 24.246], [0.35, 1.925, 20.448], [3.65, 0.001, 18.932], [3.07, 3.286, 19.396], [6.322, 8.952, 20.673], [5.902, 5.373, 20.554], [4.328, 3.553, 23.148], [6.045, 1.834, 20.546], [2.891, 7.051, 24.669], [5.742, 8.8, 22.661], [2.47, 9.077, 20.265], [9.579, 0.053, 23.143], [6.994, 5.302, 24.246], [3.214, 8.802, 22.854], [0.45, 3.554, 24.614], [4.329, 7.054, 23.145], [5.701, 0.053, 24.617], [0.45, 0.052, 24.616], [6.91, 3.612, 20.565], [2.011, 9.437, 16.142], [7.843, 9.124, 17.504], [9.579, 7.052, 23.142], [4.356, 0.39, 14.669], [10.216, 4.646, 14.165], [8.458, 3.55, 15.22], [8.357, 1.401, 16.573], [3.412, 2.849, 15.087], [5.436, 5.337, 17.636], [4.057, 5.901, 14.583], [3.928, 8.543, 15.514], [8.395, 1.33, 14.103], [5.265, 3.479, 10.706], [6.609, 2.146, 12.482], [4.735, 9.422, 14.507], [10.374, 8.785, 18.555], [2.035, 4.924, 15.474], [5.196, 8.592, 19.024], [0.275, 10.34, 16.226], [7.876, 2.158, 15.354], [2.186, 3.452, 15.877], [4.268, 5.454, 18.762], [9.766, 6.172, 17.794], [2.166, 1.484, 13.339], [6.177, 9.103, 14.91], [9.707, 5.24, 19.934], [4.662, 5.349, 12.554]]}, "structure_after_r2SCAN": {"cell_angstrom": [10.5, 10.5, 30.0], "elements": "O O O O Si O O Si O O O Si O O Si O O Si O O O O O O O O O O Si O Si O Si O O Si O Si O O O O Si O Si O O Si O O Si Si Si O O Si O O O O O Si Si O Si Si O Si Si Si O O O O O O O O O O O Hf Hf O Hf Hf O O O O O O O O O O O O O Hf O Hf O Hf O O O Hf O O O O Hf O O O O O Hf O Hf O Hf Hf Hf Hf Hf Hf Hf Hf O O O Hf Hf O O Hf O O O Hf O Hf O Nd O O O P Nd O O O O P O O O O P P O O Nd O Nd O", "tags": "101111010100111100110011010010011000100010010101010101110000000101001001112111112221212111222121222222121211122211112212112111112122122222221112111111111111111111111111", "positions_angstrom": [[0.9, 1.644, 10.206], [8.316, 8.392, 5.507], [5.179, 5.93, 16.397], [1.904, 9.272, 13.531], [10.128, 2.512, 10.924], [8.914, 1.474, 11.278], [6.318, 6.711, 5.328], [5.183, 1.998, 11.384], [1.421, 1.264, 5.582], [5.952, 8.824, 10.184], [6.534, 1.057, 6.007], [5.37, 5.598, 6.02], [3.61, 9.818, 10.101], [4.3, 5.613, 9.892], [7.304, 8.823, 11.1], [0.297, 2.939, 12.335], [9.181, 1.003, 5.648], [1.27, 0.757, 8.879], [7.582, 7.475, 11.907], [7.336, 10.039, 12.154], [0.269, 9.429, 5.783], [5.67, 9.144, 5.815], [1.059, 6.883, 15.898], [3.082, 7.581, 8.746], [2.613, 5.385, 7.623], [8.795, 5.292, 12.79], [7.86, 4.992, 8.184], [8.038, 2.604, 7.365], [5.228, 4.853, 10.999], [3.978, 0.631, 5.783], [2.709, 4.539, 6.239], [9.115, 6.081, 10.219], [2.492, 8.703, 9.734], [3.137, 3.019, 6.536], [5.168, 0.045, 8.08], [8.206, 8.943, 8.407], [1.265, 9.676, 9.324], [0.126, 0.5, 6.166], [1.202, 4.577, 5.647], [2.591, 0.856, 7.952], [3.77, 1.658, 12.03], [9.595, 8.329, 7.829], [6.825, 8.054, 6.09], [6.794, 5.224, 10.932], [2.78, 1.459, 6.451], [5.708, 0.873, 10.362], [8.992, 4.563, 5.845], [8.101, 5.976, 11.523], [10.44, 6.802, 5.854], [6.513, 4.406, 17.93], [10.389, 5.257, 6.327], [2.496, 8.012, 12.646], [3.793, 6.082, 8.464], [2.163, 6.637, 13.341], [9.58, 3.582, 9.867], [0.315, 6.462, 17.253], [3.939, 5.173, 5.351], [8.042, 10.459, 7.842], [7.034, 8.044, 7.718], [0.086, 0.824, 7.778], [4.993, 6.322, 7.421], [9.786, 8.22, 6.213], [7.77, 4.099, 6.835], [8.448, 9.018, 9.983], [9.235, 4.966, 9.054], [5.111, 10.101, 9.625], [6.305, 4.276, 6.176], [5.329, 0.082, 6.457], [7.751, 1.082, 12.336], [7.97, 1.132, 6.73], [10.423, 5.112, 7.962], [2.031, 8.027, 11.126], [0.695, 2.102, 15.013], [1.212, 2.996, 19.482], [5.588, 6.211, 24.081], [4.646, 1.246, 18.248], [2.827, 8.053, 17.389], [9.459, 2.474, 20.508], [2.275, 0.616, 19.322], [4.238, 6.091, 20.484], [8.351, 0.96, 22.319], [1.631, 7.957, 23.708], [4.217, -0.792, 22.608], [4.828, 3.502, 16.141], [9.465, 2.71, 22.608], [5.903, 8.004, 16.569], [5.629, 4.454, 22.125], [2.385, 2.598, 16.966], [4.586, -0.754, 20.335], [10.064, 0.473, 18.269], [8.03, 6.206, 24.134], [2.779, -0.792, 24.132], [3.102, 4.458, 22.32], [4.204, 8.329, 12.691], [0.338, 6.21, 24.08], [5.187, -0.716, 16.914], [5.588, 2.707, 24.083], [0.381, 7.956, 22.123], [2.779, 2.707, 24.136], [1.63, 4.457, 23.708], [8.03, -0.793, 24.132], [6.883, 7.956, 23.709], [6.887, 6.222, 20.071], [1.631, 0.955, 23.708], [9.766, 6.347, 20.487], [0.379, 4.458, 22.122], [7.09, -0.622, 19.802], [0.327, 7.953, 20.026], [1.317, 5.932, 18.516], [3.102, 0.959, 22.319], [8.353, 7.957, 22.319], [8.35, 4.459, 22.318], [3.188, 6.651, 18.853], [6.281, 1.531, 15.2], [9.982, -0.838, 20.5], [4.271, 2.773, 20.459], [8.03, 2.709, 24.135], [5.629, 0.95, 22.126], [4.511, 1.04, 16.031], [0.378, 0.949, 22.124], [9.265, 9.652, 17.097], [2.771, -0.079, 16.543], [6.882, 0.956, 23.71], [0.266, 1.084, 19.956], [3.521, -0.803, 18.432], [2.986, 2.472, 18.941], [6.189, 8.124, 20.142], [5.809, 4.541, 20.021], [4.216, 2.709, 22.612], [5.939, 1.019, 20.021], [2.779, 6.207, 24.133], [5.63, 7.955, 22.125], [2.312, 8.206, 19.784], [9.467, -0.792, 22.606], [6.882, 4.457, 23.71], [3.102, 7.958, 22.318], [0.339, 2.71, 24.078], [4.217, 6.21, 22.609], [5.589, -0.791, 24.081], [0.338, -0.792, 24.08], [6.801, 2.785, 20.019], [1.868, 8.761, 15.646], [7.67, 8.332, 17.113], [9.467, 6.208, 22.606], [4.464, -0.215, 14.274], [9.964, 4.298, 14.381], [8.278, 3.092, 15.376], [8.279, 0.696, 16.269], [3.128, 2.049, 14.695], [5.246, 4.552, 17.133], [3.743, 5.468, 14.371], [3.884, 7.945, 15.084], [8.411, 1.169, 13.839], [5.09, 3.329, 10.502], [6.485, 2.085, 12.385], [4.733, 8.808, 14.081], [10.244, 7.866, 18.001], [1.895, 4.221, 15.103], [5.018, 7.776, 18.526], [0.064, 9.488, 15.708], [7.801, 1.666, 15.208], [1.983, 2.736, 15.506], [4.133, 4.611, 18.308], [9.821, 5.22, 17.047], [1.857, 1.137, 12.854], [6.144, 8.374, 14.465], [9.846, 4.391, 19.367], [4.682, 5.051, 12.486]]}, "notes_on_the_results": {"known_limit": "Where our DFT code holds a lanthanide's 4f shell in the core, it uses pslibrary's PAW files with an added f projector. That projector was set by agreement with VASP, so a repeat in VASP isn't wholly independent. "}, "run_times": ["melt and quench of 2 cells with the learned potential PET-MAD, 64 runs (168 atoms): 2,090 to 5,038 s each on 4 vCPUs (AMD EPYC, Intel Xeon).", "r²SCAN relaxation in our DFT code, 128 runs (168 atoms): 156 to 801 s each on 16 vCPUs (AMD EPYC, Intel Xeon).", "HSE06 single point in our DFT code, 4 runs (168 atoms): 459 to 855 s each on 16 vCPUs (AMD EPYC, Intel Xeon)."]}